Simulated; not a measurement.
{"formula": "Sr6IrCu", "space_group": "C2/m", "property": "electric field gradients and quadrupole couplings", "method": {"name": "r²SCAN+rVV10", "program": "dft", "known_error": "These runs use's own PAW data, which differ from the ground state's."}, "notes": ["The gradients are for atoms at rest. Vzz is the tensor's principal value of largest size. A coupling is the size of eQVzz/h, for the isotope's tabulated quadrupole moment Q (Stone, IAEA, INDC(NDS)-0833, 2021). A site's number counts its element's sites in the structure's order.", "Spin–orbit coupling is left out, which can move the gradients at and beside Ir. In our tests it moved some heavy elements' by next to nothing, and Bi's in Bi₂Se₃ by over half."], "caution": "Some of these results are doubtful; see the notes after them.", "values": {"sites": {"Sr1": {"Vzz_1e21_V_per_m2": -6.06, "asymmetry": 0.0, "isotope": "87Sr", "quadrupole_coupling_size_MHz": 44.7, "highest_NQR_line_MHz": 7.44}, "Sr2": {"Vzz_1e21_V_per_m2": 3.36, "asymmetry": 0.75, "isotope": "87Sr", "quadrupole_coupling_size_MHz": 24.8, "highest_NQR_line_MHz": 3.93}, "Ir": {"Vzz_1e21_V_per_m2": 1.31, "asymmetry": 0.35, "Vzz_axis": "along b", "isotope": "191Ir", "quadrupole_coupling_size_MHz": 25.9, "highest_NQR_line_MHz": 13.2}, "Cu": {"Vzz_1e21_V_per_m2": -1.11, "asymmetry": 0.19, "isotope": "63Cu", "quadrupole_coupling_size_MHz": 5.91, "highest_NQR_line_MHz": 2.97}}}, "structure": {"cell": {"a": 7.43, "b": 12.898, "c": 7.416, "beta": 107.5}, "sites": [["Sr", "4i", 0.2476, 0, 0.7609], ["Sr", "8j", 0.2346, 0.1582, 0.2432], ["Ir", "2a", 0, 0, 0], ["Cu", "2d", 0, 0.5, 0.5]], "relaxed_in": "r²SCAN+rVV10", "starting_structure": "a calculated one from the Alexandria database"}, "ground_state": {"method": "r²SCAN+rVV10", "program": "dft", "energy_above_hull_meV_per_atom": 60, "magnetic_order": null}, "notes_on_the_results": {"notes": ["By Löwdin's projections in the DFT code, Ir's d orbitals hold 8.37 electrons, and dxy + dx²−y² − (dxz + dyz)/2 − dz² is +0.01, with z along the axis of Vzz. These counts move charge from anions to cations, so they compare only between sites with like neighbours, and to about 0.03 electron. A positive imbalance makes Vzz more positive, but uneven p orbitals, which aren't counted, often outweigh it.", "The gradient at Ir is less sure than the known error says.", "At Sr1, Sr2 and Cu, a coarser mesh of k-points may change the gradient by up to a quarter, or by 0.04 × 10²¹ V/m² where it is small."]}, "run_times": {"this_property": ["r²SCAN+rVV10 single point with electric field gradients (8 atoms, 11×11×11 k-mesh): 53 s on 16 vCPUs (Intel Xeon).", "r²SCAN+rVV10 single point with electric field gradients on a coarser k-mesh as a check (8 atoms, 576 k-points): 89 s on 4 vCPUs (Intel Xeon).", "r²SCAN+rVV10 single point (8 atoms, 288 k-points): 18 s on 16 vCPUs (AMD EPYC).", "Together these used 25 vCPU-minutes."]}}